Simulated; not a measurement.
{"formula": "Al4CO4", "space_group": "Cmc2_1", "property": "point defect", "of": {"defect": "B on C's site"}, "method": {"name": "HSE06 supercell at one k-point, with the atoms held where r²SCAN left them after a search in PBEsol, and corrected for its size", "program": "VASP 6.6.1, with our DFT code for the band gap and the permittivities, and pydefect 0.10.1 for the correction", "known_error": "Only two deep acceptors' levels were checked, which were 0.06 and 0.13 eV deeper than measured."}, "notes": ["Charges from +3 to −1 were calculated, in a supercell of 72 atoms whose images lie 10.3 Å apart. There, at one mean-value k-point, away from Γ, VASP relaxed 16 defect structures with PBEsol, and then, with r²SCAN, the best at each charge that the defect held. A relaxation stops, often at its first step in the second functional, once it is predicted to gain under 4 meV more in the first or 8 meV in the second, and that gain is counted. One that runs out of steps may have up to 50 meV left. The size correction (after Kumagai and Oba) uses a static permittivity of 5.7 to 6.3 by axis.", "Each charge's spin was chosen in PBEsol, at a k-point that splits degenerate levels, so a higher one may be the true one. Only the nearest neighbours are listed, so longer bonds may be left out.", "The remaining notes are on the crystal's structure and ground state.", "The gap in r²SCAN is typically 20 to 30% too narrow, by our tests."], "caution": "Some of these results are doubtful; see the notes after them.", "values": {"host_band_gap_eV": 5.18, "stable_charges": [1, 0, -1], "further_charges_may_be_stable": true, "transition_levels": [{"charges": "+1/0", "above_valence_band_eV": 1.3, "below_conduction_band_eV": 3.89}, {"charges": "0/-1", "above_valence_band_eV": 2.73, "below_conduction_band_eV": 2.46}]}, "structure": {"cell": {"a": 5.738, "b": 8.539, "c": 9.095}, "sites": [["Al", "4a", 0, 0.0619, 0], ["Al", "4a", 0, 0.3986, 0.0804], ["Al", "8b", 0.2288, 0.3359, 0.7904], ["C", "4a", 0, 0.1952, 0.1747], ["O", "4a", 0, 0.1952, 0.8448], ["O", "4a", 0, 0.4418, 0.7008], ["O", "8b", 0.2449, 0.0652, 0.4661]], "relaxed_in": "r²SCAN", "starting_structure": "a measured one from the Crystallography Open Database"}, "ground_state": {"method": "r²SCAN", "program": "our DFT code", "energy_above_hull_meV_per_atom": 0, "magnetic_order": "none"}, "notes_on_the_results": {"notes": ["VASP then ran HSE06 on five of the defect's structures and on the perfect cell, with the atoms held. Those are the states that were stable in r²SCAN or might become so, and the hybrid hasn't tested any other charge. The valence-band top is the perfect cell's highest level, moved by r²SCAN's step from its k-point to the true top, and the gap of 5.2 eV is HSE06's by our DFT code.", "The study in r²SCAN has these doubts. At a charge of +2, but for the move of the valence-band top to HSE06's, holes are bound hardly more deeply than in the perfect crystal, if at all, and may lie on the host. So that charge isn't counted. Whether a charge more positive than +1 is stable isn't known, since that turns on an energy that this method can't give. The hybrid ran only on its structures, so a level beside a charge of +2 isn't settled here either.", "As the Fermi level rises through the gap, the defect's charge goes from +1 to 0, then −1. (+1/0) lies 1.30 eV above the valence-band top and 3.89 eV below the conduction-band bottom. (0/−1) lies 2.73 eV above the valence-band top and 2.46 eV below the conduction-band bottom.", "Counting from the valence-band top, the study from r²SCAN's energies, in the same gap, has (+2/+1) at 0.01 eV; (+1/0) at 1.38 eV; (0/−1) at 2.83 eV. Not all of that study's levels are settled.", "At a charge of −1, it has 4 Al at 1.94 to 1.99 Å, where C had 4 Al at 1.90 to 1.96 Å. At a charge of 0, with one unpaired electron and 58% of the atoms' spin on one B, it has 4 Al at 1.99 to 2.06 Å, where C had 4 Al at 1.90 to 1.96 Å. At a charge of +1, with two unpaired electrons and 57% of the atoms' spin on one B, it has 4 Al at 2.06 to 2.12 Å, where C had 4 Al at 1.90 to 1.96 Å.", "HSE06 often makes so wide a gap too narrow, by a few tenths of an eV or, in the widest, by over 2 eV, so levels may lie further from one edge or both than is given, and one just inside the true gap may be missed."]}, "run_times": {"this_property": ["Our DFT code, r²SCAN single point (18 atoms, 48 k-points): 21 s on 4 vCPUs (Intel Xeon).", "Our DFT code, HSE06 single point with band energies (18 atoms, 32 k-points, bands at 2 k-points): 55 s on 16 vCPUs (Intel Xeon).", "Our DFT code, r²SCAN single point with band energies (18 atoms, 108 k-points, bands at 4 k-points): 9 s on 4 vCPUs (AMD EPYC).", "Our DFT code, r²SCAN DFPT Γ-point phonons, permittivity and Born charges with their ground state (18 atoms, 48 k-points, further k-points of its own for the field's response): 18 s on 16 vCPUs (AMD EPYC).", "pydefect, finite-size charge corrections, 21 runs: 2 to 4 s each on 4 vCPUs (AMD EPYC), summing to 55 s.", "Its runs, timed or not, include those on the perfect crystal, and the semilocal search for the defect's structures."]}}